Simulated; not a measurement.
{"formula": "SrMoO4", "space_group": "I4_1/a", "property": "point defect", "of": {"defect": "interstitial Sr"}, "method": {"name": "DD-RSH-CAM supercell at one k-point, with the atoms held where r²SCAN left them after a search in PBEsol, and corrected for its size", "program": "VASP 6.6.1, with our DFT code for the band gap and the permittivities, and pydefect 0.10.1 for the correction", "known_error": "This sort of defect wasn't checked systematically, but donors' levels deeper than 0.1 eV were 0.4 eV from measured ones on average, and anion vacancies' 0.2 eV."}, "notes": ["Charges from +2 to −2 were calculated, in a supercell of 60 atoms whose images lie 10.4 Å apart. There, at one mean-value k-point, away from Γ, VASP relaxed eleven defect structures with PBEsol, and then, with r²SCAN, the best at each charge that the defect held. A relaxation stops, often at its first step in the second functional, once it is predicted to gain under 4 meV more in the first or 8 meV in the second, and that gain is counted. One that runs out of steps may have up to 50 meV left. The size correction (after Kumagai and Oba) uses a static permittivity of 7.9 to 9.9 by axis.", "Only its likeliest places were calculated, so a lower one may have been missed.", "The remaining notes are on the crystal's structure and ground state.", "In a wide-gap oxide of Ti, V, Nb, Ta, Mo or W, the gap in r²SCAN is typically 0 to 15% below the measured edge of absorption, by our tests."], "caution": "Some of these results are doubtful; see the notes after them.", "values": {"stable_charges": null, "transition_levels": null}, "structure": {"origin_choice": 2, "cell": {"a": 5.411, "c": 11.984}, "sites": [["Sr", "4a", 0, 0.25, 0.125], ["Mo", "4b", 0, 0.25, 0.625], ["O", "16f", 0.1379, 0.0137, 0.7065]], "relaxed_in": "r²SCAN", "starting_structure": "a measured one from the Crystallography Open Database"}, "ground_state": {"method": "r²SCAN", "program": "our DFT code", "energy_above_hull_meV_per_atom": 0, "magnetic_order": "none"}, "notes_on_the_results": {"notes": ["VASP then ran DD-RSH-CAM on five of the defect's structures and on the perfect cell, with the atoms held. Those are the states that were stable in r²SCAN or might become so, and the hybrid hasn't tested any other charge. The valence-band top is the perfect cell's highest level, moved by r²SCAN's step from its k-point to the true top, and the gap of 7.0 eV is DD-RSH-CAM's by our DFT code. DD-RSH-CAM's share of exact exchange falls from 100% at short range to 29% at long range, which is the inverse of the crystal's electronic permittivity, and is half way between at 0.3 Å. Where a band edge is made of d levels whose shell isn't full, DD-RSH-CAM's gap can be far too wide: by 1 to 3 eV in the monoxides from MnO to NiO (Liu et al., 2020, J. Phys.: Condens. Matter 32, 015502). In our tests it is 0.7 eV too wide in TiO₂, whose shell is empty, and in LiCoO₂, whose cobalt has no moment, it is 6.5 eV where HSE06 gives 4.2.", "Its levels in DD-RSH-CAM aren't settled, since not every run finished soundly.", "Counting from the valence-band top, the study from r²SCAN's energies, in HSE06's gap of 5.2 eV, has (+2/+1) at 3.62 eV; (+1/0) at 4.33 eV; (0/−1) at 4.71 eV. That puts (+2/+1) 1.63 eV, (+1/0) 0.92 eV and (0/−1) 0.53 eV below HSE06's conduction-band bottom. Not all of that study's levels are settled.", "These further numbers aren't settled. By DD-RSH-CAM's own states, at +2, +1, 0 and −1, (+2/+1) lies 2.51 eV below the conduction-band bottom, and (+1/−1) lies 1.62 eV below the conduction-band bottom.", "The remaining notes are on the crystal's structure and ground state.", "Learned potentials relaxed some other structures of this formula and put them higher, and DFT didn't calculate them, so one may still be lower."]}, "run_times": {"this_property": ["Our DFT code, r²SCAN DFPT permittivity and Born charges with their ground state (12 atoms, 75 k-points, 75-point k-mesh for the density and further k-points of its own for the field's response): 8 s on 16 vCPUs (AMD EPYC).", "Our DFT code, RPA@r²SCAN dielectric matrix at one q-point with its ground state (12 atoms, 4 k-points, 732 empty bands, 150 eV screening cutoff): 10 s on 16 vCPUs (AMD EPYC).", "Our DFT code, DD-RSH-CAM single point (12 atoms, 32 k-points): 21 s on 16 vCPUs (AMD EPYC).", "Our DFT code, DD-RSH-CAM's screened stand-in single point with band energies (12 atoms, 32 k-points, bands at 1 k-point): 27 s on 16 vCPUs (AMD EPYC).", "Our DFT code, r²SCAN single point (12 atoms, 75 k-points): 3 s on 4 vCPUs (AMD EPYC).", "Our DFT code, HSE06 single point with band energies (12 atoms, 32 k-points, bands at 1 k-point): 15 s on 16 vCPUs (AMD EPYC).", "Our DFT code, r²SCAN single point with band energies (12 atoms, 128 k-points, bands at 4 k-points): 11 s on 4 vCPUs (AMD EPYC).", "Our DFT code, r²SCAN DFPT Γ-point phonons, permittivity and Born charges with their ground state (12 atoms, 75 k-points, 75-point k-mesh for the density and further k-points of its own for the field's response): 11 s on 16 vCPUs (AMD EPYC).", "pydefect, finite-size charge corrections, 15 runs: 2 s each on 4 vCPUs, summing to 30 s.", "Its runs, timed or not, include those on the perfect crystal, and the semilocal search for the defect's structures."]}}